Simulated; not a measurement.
{"formula": "NaTi2Cl7", "space_group": "P2_1/m", "property": "Bader charges", "method": {"name": "r²SCAN+U+rVV10 (U = 1.4 eV on Ti), with Bader's analysis of the density", "program": "our DFT code", "known_error": "In our tests on over 100 crystals, our DFT code's and VASP's mean charges of an element differed by 0.01 e in the median, and by about 0.3 e at most, in perchlorates, where our DFT code's match a calculation with all the electrons."}, "notes": ["Sites are numbered by element in the order of the structure's list, and are given only where an element's atoms differ by 0.05 e or more.", "A Bader charge is not an oxidation state: in a salt it's usually smaller, and in an alloy it also counts how the atoms share the space.", "Our own script averages the atoms' charges, and gives any maximum of the density on a bond between two like atoms of a non-metal or metalloid to those atoms.", "The remaining notes are on the crystal's structure and ground state.", "In our tests on five chlorides and bromides, the gap in r²SCAN with a U was up to 1.5 eV too narrow.", "r²SCAN+U+rVV10 can choose the wrong magnetic order, or give one to a crystal that really has none.", "A U can give moments to a compound with one d electron that really has none, as it does the metal SrVO₃, and VO₂, whose ions really pair."], "caution": "The crystal's structure or ground state is in some doubt; see the notes after the results.", "structure": {"cell": {"a": 6.334, "b": 11.425, "c": 7.046, "beta": 95.37}, "sites": [["Na", "2e", -0.101, 0.25, -0.0552], ["Ti", "4f", 0.3938, 0.1062, 0.347], ["Cl", "2e", 0.0927, 0.25, 0.3386], ["Cl", "2e", 0.5192, 0.25, 0.115], ["Cl", "2e", 0.558, 0.25, 0.5813], ["Cl", "4f", 0.2359, 0.5134, 0.1173], ["Cl", "4f", 0.2725, 0.0005, 0.6149]], "relaxed_in": "r²SCAN+U+rVV10 (U = 1.4 eV on Ti)", "starting_structure": "a guess, made by putting other elements into another crystal's structure, and relaxing or resizing it with learned potentials"}, "values": {"mean_charges_e": {"Na": 0.92, "Ti": 1.91, "Cl": -0.68}, "charges_of_unlike_sites_e": {"Cl1": -0.71, "Cl2": -0.71, "Cl3": -0.69, "Cl4": -0.65, "Cl5": -0.66}, "mean_basin_volumes_Å3": {"Na": 10.6, "Ti": 9.5, "Cl": 30.5}}, "ground_state": {"method": "r²SCAN+U+rVV10", "program": "our DFT code", "energy_above_hull_meV_per_atom": 48, "magnetic_order": "antiferromagnetic"}, "notes_on_the_results": {"notes": ["The basins leave out 4% of the cell, where the density is under 0.001 electrons per bohr³.", "The remaining notes are on the crystal's structure and ground state.", "The crystal's relaxation moved far from the starting structure.", "The crystal's strongest bonds, judged by their lengths, formed layers before its relaxation, and now form a three-dimensional network."]}, "run_times": {"this_property": ["Our DFT code, r²SCAN+U+rVV10 single point with Bader charges (20 atoms, 90 k-points, spin-polarised): 79 s on 16 vCPUs (Intel Xeon)."]}}